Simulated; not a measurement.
{"formula": "Ba2Pt", "space_group": "R-3m", "property": "surface energy and work function", "of": {"face": "(0 0 0 1)", "termination": "Ba, with Pt at 1.67 Å beneath it as cut"}, "method": {"name": "r²SCAN+rVV10 on a slab", "program": "dft", "known_error": "In our r²SCAN tests, work functions were 0.2 eV too low on average and up to 0.7 (37 faces of 16 crystals), and five elements' mean surface energies within 21% of measurement; compounds' are untested."}, "notes": ["Those differ slightly, which adds to the error of any difference between the runs, and can by itself fail a check.", "The surface stress is rough: in our test on one face of a metal, it went from 0.8 to 1.9 N/m with the mesh and the thickness.", "Layers, chains or molecules can stay where the learned potential left them, with forces under the limit, so the outer atoms' moves are unsure.", "The cut breaks no bond between nearest neighbours.", "The slab is bare and stoichiometric. A learned potential (PET-OMat) chose its cut and starting positions, from which r²SCAN+rVV10 relaxed it. A reconstruction may have been missed, and no other thickness was tried.", "The values leave out spin–orbit coupling."], "caution": "The crystal's structure or ground state is in some doubt; see the notes after the results.", "structure": {"cell": {"a": 4.553, "c": 22.26}, "sites": [["Ba", "6c", 0, 0, 0.2583], ["Pt", "3a", 0, 0, 0]], "relaxed_in": "r²SCAN+rVV10", "starting_structure": "a calculated one from the Materials Cloud three-dimensional crystals database, as copied in the data set Massive Atomic Diversity", "slab": {"atoms": 6, "thickness_A": 14.8, "surface_cell": {"a": 4.55, "b": 4.55, "gamma": 120.0}}}, "values": {"surface_energy_J_per_m2": 0.27, "cleavage_energy_meV_per_A2": 34.2, "work_function_eV": 2.62, "tensile_surface_stress_averaged_over_directions_N_per_m": 0.0, "outer_atoms_move_out_from_slab_middle_A": {"Ba": 0.03}}, "ground_state": {"method": "r²SCAN+rVV10", "program": "dft", "energy_above_hull_meV_per_atom": 0, "magnetic_order": "none"}, "notes_on_the_results": {"notes": ["The remaining notes are on the crystal's structure and ground state.", "Only estimates put some other structures of this formula higher, so one may still be lower. They rest partly on a stored DFT result in the DFT code's r²SCAN, shifted by a fit to the scale of the DFT code's r²SCAN+rVV10, and partly on a structure that a learned potential relaxed, and DFT didn't."]}, "run_times": {"this_property": ["The learned potential PET-OMat, first guess at the structure, which DFT may not use (3 atoms): 8 s on 4 vCPUs (Intel Xeon).", "The learned potential PET-OMat, screening and relaxations of candidate slabs, 2 runs (at most 112 atoms): 33 s (1 face) and 35 s (12 faces) on 16 vCPUs.", "r²SCAN+rVV10 relaxation in a fixed cell (6 atoms, 64 k-points, cell with vacuum, 4 steps): 10 s on 4 vCPUs (AMD EPYC).", "r²SCAN+rVV10 relaxation in a fixed cell (24 atoms, 24 k-points, cell with vacuum, 5 steps): 73 s on 16 vCPUs (AMD EPYC).", "r²SCAN+rVV10 single point (6 atoms, 144 k-points, cell with vacuum): 18 s on 4 vCPUs (AMD EPYC).", "r²SCAN+rVV10 single point (3 atoms, 1,296 k-points): 19 s on 4 vCPUs (AMD EPYC).", "r²SCAN+rVV10 single point, 2 runs: 33 s (3 atoms, 1,632 k-points) and 61 s (24 atoms, 48 k-points, cell with vacuum) on 16 vCPUs (AMD EPYC).", "Together these used 66 vCPU-minutes.", "These runs were for 2 cuts of its faces together."]}}